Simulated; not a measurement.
{"formula": "Ba2GdCl7", "space_group": "P2_1/c", "property": "dielectric response", "method": {"name": "r²SCAN+rVV10 finite displacements for the vibrations and the Born charges, by forces and Berry phases, and HSE06 perturbation theory for the electronic permittivity, at 0 K, in its magnetic order", "program": "dft", "known_error": "In our tests of this method on magnetic insulators in which HSE06 gave a value, most of them with a U, the electronic permittivity was typically 5% from the measured one (12 crystals, whose mean errors reached 10%), and the static one typically 7% (15, many measured at room temperature, whose mean errors reached 21%)."}, "notes": ["Perturbation theory here doesn't take r²SCAN with spin, so the electronic permittivity is HSE06's, on the same structure.", "The indices and the reflectance, at normal incidence, hold well below the gap and above the vibrations, and the polarisability is by Clausius and Mossotti's relation. A single permittivity is a mean over directions, and the single index and the reflectance follow from the mean electronic permittivity. The principal indices are listed lowest first, and the birefringence is their spread.", "Tensors have x along a and y in the plane of a and b, and a Born tensor is that of the atom at its site's listed position, with a row for each direction of the field. An element's sites are numbered in the structure's order.", "The listed frequencies are harmonic, at Γ and transverse, with each degenerate set given once. Stability away from Γ wasn't calculated.", "The remaining notes are on the crystal's structure and ground state.", "The gap of a halide in r²SCAN+rVV10 is typically 25 to 35% too narrow, by our tests.", "r²SCAN+rVV10 can choose the wrong magnetic order, or give one to a crystal that really has none."], "caution": "The crystal's structure or ground state is in some doubt; see the notes after the results.", "structure": {"cell": {"a": 6.763, "b": 15.57, "c": 10.53, "beta": 90.66}, "sites": [["Ba", "4e", 0.2361, 0.0616, 0.3248], ["Ba", "4e", 0.2369, 0.7209, 0.4486], ["Gd", "4e", 0.2825, 0.1266, 0.7839], ["Cl", "4e", 0.0087, 0.242, 0.305], ["Cl", "4e", 0.0104, 0.1044, 0.5843], ["Cl", "4e", 0.2077, 0.5433, 0.2873], ["Cl", "4e", 0.2171, 0.143, 0.0361], ["Cl", "4e", 0.3582, 0.57, 0.6221], ["Cl", "4e", 0.4954, 0.6036, 0.9297], ["Cl", "4e", 0.4963, 0.727, 0.2014]], "relaxed_in": "r²SCAN+rVV10", "starting_structure": "a measured one from the Crystallography Open Database"}, "values": {"static_permittivity": 8.88, "electronic_permittivity": 3.13, "ionic_permittivity": 5.75, "refractive_index": 1.77, "principal_refractive_indices": [1.757, 1.775, 1.778], "birefringence": 0.022, "reflectance_below_the_gap": 0.077, "electronic_polarisability_Å3_per_formula_unit": 27.5, "static_permittivity_tensor": [[9.81, 0, -0.32], [0, 8.39, 0], [-0.32, 0, 8.44]], "electronic_permittivity_tensor": [[3.1, 0, 0.03], [0, 3.15, 0], [0.03, 0, 3.15]], "born_charges_e": [{"site": "Ba1", "mean": 2.75, "tensor": [[2.53, -0.04, -0.04], [0.03, 2.96, 0.12], [0.03, 0.02, 2.75]]}, {"site": "Ba2", "mean": 2.74, "tensor": [[2.72, -0.09, 0.08], [-0.01, 2.6, -0.14], [0.01, -0.23, 2.88]]}, {"site": "Gd", "mean": 3.64, "tensor": [[3.54, -0.05, 0.07], [-0.09, 3.72, 0.24], [0.07, 0.18, 3.65]]}, {"site": "Cl1", "mean": -1.32, "tensor": [[-1.33, -0.26, 0.04], [-0.26, -1.4, -0.03], [0.03, -0.05, -1.22]]}, {"site": "Cl2", "mean": -1.3, "tensor": [[-1.28, -0.05, -0.23], [-0.01, -1.19, -0.02], [-0.22, -0.01, -1.42]]}, {"site": "Cl3", "mean": -1.32, "tensor": [[-1.15, 0.27, -0.12], [0.23, -2.01, -0.16], [-0.12, -0.2, -0.8]]}, {"site": "Cl4", "mean": -1.31, "tensor": [[-1.12, 0.11, 0.21], [0.11, -0.8, 0], [0.2, 0, -2.01]]}, {"site": "Cl5", "mean": -1.27, "tensor": [[-1.47, -0.21, -0.25], [-0.25, -1.21, 0.34], [-0.25, 0.33, -1.13]]}, {"site": "Cl6", "mean": -1.29, "tensor": [[-1.2, 0.01, 0.17], [0, -1.12, 0.07], [0.2, 0.07, -1.55]]}, {"site": "Cl7", "mean": -1.31, "tensor": [[-1.23, -0.16, 0.05], [-0.2, -1.56, 0.01], [0.03, 0, -1.15]]}], "infrared_active_frequencies_cm-1": [34, 46, 55, 58, 62, 64, 69, 69, 69, 78, 78, 81, 83, 86, 89, 94, 96, 101, 103, 104, 106, 111, 112, 113, 117, 122, 125, 132, 135, 139, 140, 142, 149, 153, 158, 166, 168, 171, 182, 183, 189, 190, 190, 201, 203, 208, 214, 214, 215, 219, 222, 226, 228, 236, 256, 260, 261], "permittivity_that_each_adds": [0.05, 0.01, 0.39, 0.02, 0.49, 0.0, 0.1, 0.21, 0.07, 0.27, 0.01, 0.02, 0.04, 0.18, 0.12, 0.04, 0.11, 0.18, 0.01, 0.06, 0.05, 0.19, 0.06, 0.05, 0.01, 0.05, 0.12, 0.07, 0.03, 0.22, 0.03, 0.68, 0.2, 0.52, 0.09, 0.02, 0.04, 0.07, 0.2, 0.03, 0.14, 0.05, 0.01, 0.0, 0.06, 0.12, 0.02, 0.03, 0.01, 0.0, 0.05, 0.01, 0.08, 0.05, 0.0, 0.0, 0.0], "other_optical_frequencies_cm-1": [39, 41, 44, 48, 52, 55, 56, 60, 62, 62, 68, 71, 74, 75, 79, 85, 88, 90, 93, 97, 97, 104, 107, 111, 116, 116, 124, 126, 126, 136, 138, 138, 147, 150, 150, 160, 163, 164, 165, 171, 173, 178, 182, 187, 193, 199, 204, 204, 208, 211, 215, 215, 219, 219, 227, 229, 230, 251, 257, 262], "highest_polar_longitudinal_frequency_cm-1": 265}, "ground_state": {"method": "r²SCAN+rVV10", "program": "dft", "energy_above_hull_meV_per_atom": 0, "magnetic_order": "ferromagnetic", "kind_of_order_is_decided_in_this_method": false}, "notes_on_the_results": {"notes": ["Of the 5.75 that the ions add to the mean permittivity, 0.68 comes from the vibration at 142 cm⁻¹ (kinetic energy 69% Cl and 24% Gd), 0.52 from that at 153 cm⁻¹ (79% Cl and 12% Gd) and 0.49 from that at 62 cm⁻¹ (53% Cl and 45% Ba). The lowest vibration that adds 0.1 or more is at 55 cm⁻¹ (56% Ba and 34% Cl), and adds 0.39. The polar vibrations' mean frequency, weighted by what each adds and taken over inverse squares, is 95 cm⁻¹. That leaves out those under 55 cm⁻¹, which together add only 0.06.", "The lowest optical vibration's kinetic energy is 43% Ba, 42% Cl and 15% Gd, and the highest one's 100% Cl.", "The structure's symmetry forbids piezoelectricity.", "For comparison, the crystal was relaxed again and calculated wholly in PBEsol, without dispersion forces. Its volume there is 1.9% smaller. Its gap on the k-mesh is then 2.56 eV. That gives a mean electronic permittivity of 3.52 and a static one of 10.1, with the lowest vibration at 34 cm⁻¹. That relaxation, and any run in PBEsol with phonons or Berry phases, count in this record's times, but not in its values.", "The remaining notes are on the crystal's structure and ground state.", "Learned potentials relaxed some other structures of this formula and put them higher, and DFT didn't calculate them, so one may still be lower.", "The magnetic order is undecided, since the lowest states are too close to rank with confidence."]}, "run_times": {"this_property": ["r²SCAN+rVV10 finite-difference Γ-point phonons with their ground state (40 atoms, 12 k-points, spin-polarised): 47 min on 16 vCPUs (Intel Xeon).", "r²SCAN+rVV10 single point with Berry-phase polarisation, 61 runs (40 atoms, 24 k-points, spin-polarised): 39 s to 3.5 min each on 16 vCPUs, summing to 95 min.", "HSE06 single point (40 atoms, 4 k-points, spin-polarised): 2.2 min on 16 vCPUs (Intel Xeon).", "HSE06 DFPT permittivity and Born charges with their ground state (40 atoms, 4 k-points, further k-points of its own for the field's response, spin-polarised): 27 min on 32 vCPUs (Intel Xeon).", "PBEsol single point, 2 runs (40 atoms, spin-polarised): 17 s (12 k-points) and 35 s (36 k-points) on 16 vCPUs (AMD EPYC).", "PBEsol relaxation (40 atoms, 12 k-points, spin-polarised, 5 steps): 21 s on 16 vCPUs (AMD EPYC).", "PBEsol single point with band energies, 2 runs (40 atoms, 36 k-points, spin-polarised): 39 s (bands at 25 k-points) and 69 s (bands at 36 k-points) on 16 vCPUs (AMD EPYC).", "PBEsol DFPT Γ-point phonons, permittivity and Born charges with their ground state (40 atoms, 16 k-points, further k-points of its own for the field's response, spin-polarised): 8.1 min on 16 vCPUs (AMD EPYC).", "Together these used 56 vCPU-hours."]}}